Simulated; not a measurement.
{"formula": "BaZnAlSi2", "space_group": "I-4m2", "property": "Bader charges", "method": {"name": "r²SCAN, with Bader's analysis of the density", "program": "our DFT code", "known_error": "In our tests on over 100 crystals, our DFT code's and VASP's mean charges of an element differed by 0.01 e in the median, and by about 0.3 e at most, in perchlorates, where our DFT code's match a calculation with all the electrons."}, "notes": ["A Bader charge is not an oxidation state: in a salt it's usually smaller, and in an alloy it also counts how the atoms share the space.", "Our own script averages the atoms' charges, and gives any maximum of the density on a bond between two like atoms of a non-metal or metalloid to those atoms.", "Electrons between the atoms, as in an electride, count as an atom's unless the density has a maximum there."], "values": {"mean_charges_e": {"Ba": 1.17, "Zn": 0.05, "Al": 1.39, "Si": -1.31}, "mean_basin_volumes_Å3": {"Ba": 24.8, "Zn": 16.6, "Al": 11.0, "Si": 26.1}}, "structure": {"cell": {"a": 4.534, "c": 10.179}, "sites": [["Ba", "2a", 0, 0, 0], ["Zn", "2c", 0, 0.5, 0.25], ["Al", "2d", 0, 0.5, 0.75], ["Si", "4e", 0, 0, 0.3762]], "relaxed_in": "r²SCAN", "starting_structure": "a calculated one from the Alexandria database"}, "ground_state": {"method": "r²SCAN", "program": "our DFT code", "energy_above_hull_meV_per_atom": 73, "magnetic_order": "none"}, "run_times": {"this_property": ["Our DFT code, r²SCAN single point with Bader charges (5 atoms, 864 k-points): 15 s on 4 vCPUs (AMD EPYC)."]}}